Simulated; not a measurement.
{"step": "Ru(cymene)(chd)* → Ru(cyclo[C(C(CH3)2)CHCHC(CH3)CHCH])(chd)* + H*", "covered_by": "NH*, 6 in the cell, or 3.8 a nm²", "abbreviations": {"cymene": "p-cymene, C10H14", "chd": "1,3-cyclohexadiene, C6H8"}, "face": "Ru(0001)", "about": "Part of a network of reactions for the thermal atomic layer deposition of Ru on itself. The slab was cut from the crystal at rev-vdW-DF2's lattice (a = 2.711, c = 4.276 Å), and is 6.4 Å thick, with its lowest 50% of atoms held. In rev-vdW-DF2's tests of this slab with Cl, CO and an adatom, a finer k-mesh than the energies' moved an energy of adsorption by up to 0.01 eV (0.5%), a wider cell (where the site was the same) by 0.01 eV (0.6%), and more held layers by 0.07 eV (3.3%), where the percentages are of those energies' mean size.", "method": "Plane-wave PAW DFT in our DFT code. rev-vdW-DF2 made the structures and vibrations, from starts that learned potentials proposed, and r²SCAN+rVV10, optB88-vdW and RPBE are single points on those structures. optB88-vdW is close kin to rev-vdW-DF2, so their agreement shows little. RPBE has no dispersion, so it binds large fragments too weakly, to the slab and to each other. A star marks what is adsorbed. Energies are electronic, with no zero-point energy unless they say so. PET-MAD ran with D3 dispersion. The slab is Ru100, with its lowest 50 atoms held, in a cell of 1.59 nm² by 27.5 Å, with a dipole correction. Its k-mesh is 2×2 shifted for structures and 3×3 shifted for energies, which are extrapolated from a Gaussian smearing of 0.2 eV. Each energy had a search for lower electronic states. rev-vdW-DF2's also tested for a magnet, and the other methods have spin only where it found one. In a bond or a structure the slab's atoms are marked (s) and the layer's (l), and z is from the slab's highest atom under the layer alone. Atoms count as bonded within 1.22 times the sum of their covalent radii plus 0.1 Å, and hollows of different stacking aren't told apart. Wavenumbers are with the slab held still, so by the reduced mass the stretch of a bond to one of its atoms is too low, by up to about half where that atom is much the lighter. The layer is held still too, so the stretch of a heavy atom's bond to one of its light atoms can be several times too low. The layer's copies are spectators, and whatever the equation names is added to them. Every structure has that same count, which stay whole on the slab but are arranged anew, and its energy is taken against the layer alone, as its own search arranged it, which needn't be the lowest way. What is added can squeeze the spectators into the rest of a small cell, which can cost more than on a wide face at this coverage. Only a metal atom that is added, bare or in a complex, may bond to spectators, and not if one of its ligands is their like. Any other bond to one counts as another species, and so as another step. Whether such a layer would form, or last at a process's temperature, isn't tested here. Each reactant and product is at its lowest found, in a cell of its own with the whole layer. But Ru(cymene)(chd)* was sought by landing the free molecule, so a lower form may lie behind a barrier. A path may pass through such a form, and the values still count from the given one.", "the_layer_alone_in_rev-vdW-DF2": {"copies_by_their_bonds": {"N to 3 Ru": 6}}, "search": "The learned potential PET-MAD began 18 scans and 40 guesses with the bonds half made, tried tops in 64 further arrangements of the spectators, and refined the lowest. DFT tried 3 of its lowest paths, and a lower one may exist. Moves between sites, of the spectators too, are taken to be faster than the step.", "known_errors": ["Against 15 barriers of small molecules on Ru, Rh, Ir and NiAl, derived from measurements (three are those of functionals that match molecular beams, one of them RPBE), the mean absolute error was 0.41 eV (46% of the mean size) in rev-vdW-DF2, 0.50 (55%) in r²SCAN+rVV10, 0.35 (39%) in optB88-vdW and 0.16 (18%) in RPBE. On average rev-vdW-DF2 put the 7 from the gas 0.56 eV (77%) too low, the 5 splittings on the surface 0.29 eV (31%) too low and the 3 recombinations 0.28 eV (22%) too high. In rev-vdW-DF2, 29 differences between them of over 0.2 eV (0.87 on average) were 58% off, and 86% had the right sign. So rev-vdW-DF2 missed our pass mark (0.2 eV and 25%, with differences under 50% off and 85% right in sign). RPBE met it. Trends between faces are barely tested. No measured case had a halogen, a precursor or a large ligand, or was on Mo or a silicide.", "In all 26 whole reactions that were checked against tabulated enthalpies (of metal halides, carbonyls and RuO₄), all four methods put the way from the gaseous precursor to the film too far uphill, by a mean 1.6 to 1.9 eV a molecule (47% to 57% of the mean size). Their spread doesn't show this error, and how it's shared among the steps is unknown.", "That check is of clean faces. Among spectators only two values were checked, water's binding among O on Ru and CO's barrier to burning among O on Rh (with 0.44 of a layer, against the measured 0.5), and the mean absolute error was 0.18 eV (20% of the mean size) in rev-vdW-DF2, 0.33 (37%) in r²SCAN+rVV10, 0.18 (21%) in optB88-vdW and 0.27 (30%) in RPBE. These are too few for a pass.", "A lower arrangement may exist. A fragment that is no step's reactant has seldom had such a start.", "Of 161 random states and tops on covered faces, a search twice as long from another seed found one lower by over 0.1 eV for 29 (18%), by 1.12 eV at most, and only a higher one for 25. It found one for 1 of the 2 that had none.", "In 14 random cases with no spin in the narrower cells, VASP's r²SCAN+rVV10 gave the saddles' heights over their two ends within 0.008 eV of this program's on average (1.0% of their mean size), and 0.04 eV at worst."], "outcome": "The top is a saddle that was converged on DFT's forces, with a negative curvature along its mode. DFT relaxations from its two sides gave the structures before and after it. Those could stop at 0.05 eV/Å, so either may be a shelf and no true minimum.", "top_above_the_reactants_eV": {"covered": {"rev-vdW-DF2": 0.55, "r²SCAN+rVV10": 0.38, "optB88-vdW": 0.9, "RPBE": 2.07, "range": "1.69 eV, 173% of their mean size (0.52 eV without RPBE)"}, "clean": {"rev-vdW-DF2": 0.25, "r²SCAN+rVV10": 0.25, "optB88-vdW": 0.34, "RPBE": 0.44}}, "top_above_the_free_molecule_eV": {"covered": {"rev-vdW-DF2": -0.53, "r²SCAN+rVV10": -0.96, "optB88-vdW": -0.44, "RPBE": 2.54, "range": "3.50 eV, 313% of their mean size (0.52 eV without RPBE)", "signs": "differ, but only by RPBE's"}, "clean": {"rev-vdW-DF2": -1.58, "r²SCAN+rVV10": -2.09, "optB88-vdW": -1.42, "RPBE": 1.48}}, "rise_of_the_top_from_the_clean_face_eV": {"rev-vdW-DF2": 1.05, "r²SCAN+rVV10": 1.13, "optB88-vdW": 0.98, "RPBE": 1.06, "range": "0.15 eV, 14% of their mean size (0.15 eV without RPBE)", "signs": "agree"}, "rates": {"about": "By transition-state theory, at kT/h over the highest in free energy of the top and the two sides, with no tunnelling, diffusion or count of equivalent paths. Where two fragments meet, a constant is per site, and is to be multiplied by both coverages. The adsorbate's atoms vibrate harmonically on a rigid slab, with imaginary modes and those under 50 cm⁻¹ raised to that, which understates the entropy of what is loosely bound. They leave out the layer's own vibrations and the entropy of its arrangements. The products apart have no energy here, so no rise to them is counted.", "°C": [200, 300, 400], "forward": {"rev-vdW-DF2_zero_point_change_to_the_top_eV": -0.26, "rev-vdW-DF2_prefactor_over_the_top_at_300_°C_per_s": "3.7e+12", "log10_rate_constant_per_s": {"rev-vdW-DF2": [9.4, 10.0, 10.5], "r²SCAN+rVV10": [11.2, 11.6, 11.8], "optB88-vdW": [5.7, 7.0, 7.9], "RPBE": [-6.8, -3.3, -0.9], "range": [18.0, 14.9, 12.7], "range_without_RPBE": [5.5, 4.6, 3.9]}}, "from_the_gas": {"about": "Of an ideal gas that is trapped at every collision, and then either leaves or takes this step, on 15 sites a nm². It assumes a free way to where the path begins, which may be a ready hole in the layer, so the real chance may be orders of magnitude lower.", "collisions_per_site_and_s_at_10_Pa": [4500.0, 4100.0, 3800.0], "log10_chance_per_collision_if_the_way_in_is_free": {"rev-vdW-DF2": [0.0, -0.1, -0.4], "r²SCAN+rVV10": [0.0, 0.0, 0.0], "optB88-vdW": [0.0, -0.4, -0.8], "RPBE": [-30.9, -26.3, -23.1], "range": [30.9, 26.3, 23.1], "range_without_RPBE": [0.0, 0.4, 0.8]}}}, "in_rev-vdW-DF2": {"apart": {"Ru(cymene)(chd)*": "no bond to the slab"}, "along_the_path": {"before": {"eV_against_the_top_on_the_structures_mesh": -0.26, "parting_C12–H13_Å": 1.15, "bonded": "C to 1 Ru (×4); H to 1 Ru"}, "top": {"eV_against_the_top_on_the_structures_mesh": 0.0, "parting_C12–H13_Å": 1.47, "bonded": "C to 1 Ru (×4); H to 1 Ru"}, "after": {"eV_against_the_top_on_the_structures_mesh": -0.46, "parting_C12–H13_Å": 2.27, "bonded": "C to 1 Ru (×4); H to 3 Ru"}}, "at_the_top": {"bonds_to_the_slab_Å": {"C6–Ru(s)": [2.45], "C9–Ru(s)": [2.29], "C12–Ru(s)": [2.42], "H13–Ru(s)": [1.71], "C22–Ru(s)": [2.25]}, "own_bonds_Å": {"Ru1–C6": 2.26, "C2–C6": 1.52, "Ru1–C7": 2.24, "C6–C7": 1.45, "Ru1–C9": 2.31, "C7–C9": 1.46, "Ru1–C11": 2.27, "C9–C11": 1.47, "C11–C12": 1.49, "C12–C14": 1.53, "C12–C18": 1.52, "Ru1–C22": 2.31, "C11–C22": 1.47, "Ru1–C24": 2.26, "C6–C24": 1.45, "C22–C24": 1.46, "Ru1–C26": 2.14, "Ru1–C28": 2.14, "C26–C28": 1.43, "Ru1–C30": 2.14, "C28–C30": 1.44, "C30–C32": 1.52, "C32–C35": 1.54, "Ru1–C38": 2.15, "C26–C38": 1.44, "C35–C38": 1.52}, "bader_charge_e": -0.32, "bader_charges_e": {"Ru1": 0.62, "C2": 0.03, "C6": -0.13, "C7": -0.13, "C9": -0.18, "C11": -0.08, "C12": -0.06, "C14": 0.02, "C18": 0.02, "C22": -0.18, "C24": -0.14, "C26": -0.11, "C28": -0.11, "C30": -0.1, "C32": 0.06, "C35": 0.06, "C38": -0.1}, "work_function_eV": {"the_layer_alone": 4.18, "with_it": 3.57}, "wavenumbers_cm-1": "824i 38 41 47 57 67 73 85 96 141 148 157 169 186 211 232 234 243 269 283 286 317 361 365 373 383 412 419 426 451 454 475 515 540 563 571 611 615 645 724 766 780 784 809 827 832 836 847 856 864 879 910 925 937 938 981 983 994 1006 1007 1033 1037 1048 1060 1090 1100 1119 1129 1135 1158 1220 1222 1229 1234 1267 1288 1293 1305 1337 1349 1351 1356 1378 1385 1403 1405 1406 1408 1415 1418 1422 1427 1437 1438 1453 1758 2846 2893 2900 2902 2906 2939 2957 2960 2965 2972 2972 3002 3003 3006 3008 3014 3057 3071 3086 3088 3109", "to_the_nearest_spectators_Å": ["H15–H(l) 2.48", "H8–N(l) 2.61", "H5–N(l) 3.00"], "structure_Å": "Ru1 0.00 0.00 3.98; C2 2.52 -1.55 2.94; H3 3.11 -0.85 3.55; H4 2.19 -2.37 3.59; H5 3.20 -1.97 2.17; C6 1.32 -0.84 2.34; C7 0.02 -1.48 2.30; H8 -0.04 -2.55 2.51; C9 -1.23 -0.75 2.17; H10 -2.14 -1.29 2.44; C11 -1.24 0.72 2.21; C12 -2.50 1.50 2.35; H13 -3.21 2.20 1.29; C14 -2.29 2.83 3.08; H15 -3.25 3.36 3.18; H16 -1.62 3.51 2.53; H17 -1.87 2.64 4.08; C18 -3.66 0.74 2.98; H19 -3.44 0.52 4.04; H20 -3.88 -0.21 2.47; H21 -4.58 1.34 2.93; C22 0.06 1.39 2.13; H23 0.13 2.45 2.37; C24 1.29 0.61 2.23; H25 2.23 1.16 2.40; C26 -0.24 1.05 5.83; H27 -0.68 2.05 5.88; C28 -1.05 -0.13 5.83; H29 -2.14 -0.08 5.89; C30 -0.31 -1.34 5.62; H31 -0.91 -2.24 5.42; C32 0.99 -1.58 6.37; H33 0.77 -1.91 7.40; H34 1.53 -2.42 5.90; C35 1.86 -0.31 6.35; H36 2.83 -0.51 5.88; H37 2.09 0.02 7.38; C38 1.16 0.81 5.60; H39 1.78 1.69 5.40; Ru(s) 1.53 -0.97 -0.09; Ru(s) -1.21 -0.98 -0.10; Ru(s) -2.55 1.40 -0.07; Ru(s) 0.19 1.42 -0.11; H(l) -5.32 4.33 2.23; N(l) 0.03 -4.82 1.23; N(l) 3.03 -4.79 1.18"}}, "notes": ["Ru(cymene)(chd)* is bound differently on the clean face (C to 1 Ru (×3); H to 1 Ru), so the two faces' values are of unlike states.", "In RPBE the reactant lies above the free molecule at this structure, so barriers and rates from that state mean little there."], "doubts": ["The barrier to getting through the layer from the gas has no estimate here, and may be what limits this step."], "run_times": ["a search for a fragment's layers with the learned potential PET-MAD (162 atoms): 2,599 s on 16 vCPUs (AMD EPYC).", "anneals by molecular dynamics, and relaxations with a learned potential, and not DFT (112 atoms): 93 s on one shared H100.", "relaxations with a learned potential, and not DFT (112 atoms): 1 s on one shared H100.", "rev-vdW-DF2 relaxation of a slab in our DFT code, 4 runs (112 atoms): 84 to 139 s each on 16 vCPUs (AMD EPYC).", "rev-vdW-DF2 single point on a slab in our DFT code, with a search for lower electronic states, 3 runs (112 atoms): 53 to 820 s each on 16 vCPUs (AMD EPYC).", "a search for a fragment's poses with the learned potential PET-MAD (139 atoms): 688 s on 16 vCPUs (AMD EPYC).", "a search for a step's saddles with the learned potential PET-MAD, 2 runs (139 to 151 atoms): 743 to 1,495 s each on 16 vCPUs (AMD EPYC).", "a search for a fragment's poses among spectators with the learned potential PET-MAD (151 atoms): 541 s on 16 vCPUs (AMD EPYC).", "rev-vdW-DF2 search for a saddle and its ends in our DFT code, with the learned potential PET-MAD choosing the steps (151 atoms): 7,345 s on 16 vCPUs (Intel Xeon).", "r²SCAN+rVV10 single point on a slab in our DFT code, with a search for lower electronic states, 2 runs (112 to 151 atoms): 317 to 955 s each on 16 vCPUs (AMD EPYC, Intel Xeon).", "optB88-vdW single point on a slab in our DFT code, with a search for lower electronic states, 2 runs (112 to 151 atoms): 142 to 552 s each on 16 vCPUs (AMD EPYC, Intel Xeon).", "RPBE single point on a slab in our DFT code, with a search for lower electronic states, 2 runs (112 to 151 atoms): 80 to 453 s each on 16 vCPUs (AMD EPYC, Intel Xeon).", "a run of our DFT code that needed more memory (151 atoms): 382 s on 16 vCPUs (AMD EPYC).", "rev-vdW-DF2 single point on a slab in our DFT code, with a search for lower electronic states (151 atoms): 1,147 s on 32 vCPUs (AMD EPYC).", "rev-vdW-DF2 force constants of an adsorbate by finite differences in our DFT code, 7 runs (151 atoms): 1,160 to 4,541 s each on 16 vCPUs (AMD EPYC, Intel Xeon)."]}